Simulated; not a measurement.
{"formula": "MgAu2Zn", "space_group": "I-4m2", "property": "orbital make-up of the electronic states", "method": {"name": "r²SCAN, with Löwdin's projections of the states", "program": "our DFT code", "known_error": "In our tests on 61 crystals, our DFT code and VASP agreed within 0.05 eV on a centre and 1 point on a share nine times in ten, but another choice of orbitals often changes a share by 10 to 60% of itself, and typically moves a centre by 0.1 eV, or by 0.3 for an early metal's d and 0.7 for a metal's p."}, "notes": ["Our DFT code projects the states on free atoms' orbitals, made orthogonal by Löwdin's method, and our own script averages over energy, so counts and shares are approximate.", "A shell's centre is the mean energy of the middle 80% of its filled states, over all its element's atoms, and its marks are the means around their 10% and 90% points. Its count includes its share of the bonds, so a formally empty shell has one too.", "In our tests against measurement (in arXiv:1505.05245 and arXiv:2007.11150), r²SCAN put the d states of Zn and Cd 1.6 to 3.2 eV too high.", "Energies are from the Fermi level, and states are counted down to −12 eV, or −17 for Zn 3d. A shell may have gaps between its marks, so its centre is a mean and needn't be a level. Weight in a distant band can pull a mark far out, and the centre too.", "Densities of states are of both spins, and are converged to about 5%, except beside narrow peaks and in dips. Those at the Fermi level are averaged over about 0.1 eV, so beside a steep edge they take in its tail.", "These states are calculated without spin–orbit coupling, which would split Au 5d."], "caution": "Some of these results are doubtful; see the notes after them.", "structure": {"cell": {"a": 3.914, "c": 8.559}, "sites": [["Mg", "2a", 0, 0, 0], ["Au", "2b", 0, 0, 0.5], ["Au", "2c", 0, 0.5, 0.25], ["Zn", "2d", 0, 0.5, 0.75]], "relaxed_in": "r²SCAN", "starting_structure": "a calculated one from the Alexandria database"}, "values": {"filled_shells": {"Au 5d": {"electrons_per_atom": 9.8, "centre_eV": -5.11, "lower_mark_eV": -6.7, "upper_mark_eV": -3.6}, "Zn 3d": {"electrons_per_atom": 10.0, "centre_eV": -7.79, "lower_mark_eV": -8.0, "upper_mark_eV": -7.0}}, "states_at_the_fermi_level_per_eV_per_atom": 0.19, "mean_states_per_eV_per_atom_in_ranges_from_the_fermi_level": {"−1.5 to 0 eV": 0.27, "−0.3 to 0 eV": 0.21, "0 to 0.3 eV": 0.17, "0 to 1.5 eV": 0.22}, "shares_at_the_fermi_level_percent": {"Au 5d": 10, "Zn 3d": 1, "the rest": 90}, "states_at_the_fermi_level_per_eV_per_atom_of_its_element": {"Au 5d": 0.037, "Zn 3d": 0.004}}, "ground_state": {"method": "r²SCAN", "program": "our DFT code", "energy_above_hull_meV_per_atom": 22, "magnetic_order": "none"}, "notes_on_the_results": {"notes": ["Within 1.5 eV of the Fermi level the density of states, per eV and atom and averaged over about 0.1 eV, is highest (0.35) at the upper end of that range. Within 1.5 eV of the Fermi level it is lowest (0.16) at +0.40 eV.", "The rest of the states lies in shells that aren't named, such as most elements' outer s, or in no orbital, as between the atoms. At the Fermi level it is so large that the named shells are a poor description. Most metals' empty p shells aren't projected on, so their neighbours' counts and shares take in part of that weight.", "The remaining notes are on the crystal's structure and ground state.", "The crystal lies 22 meV per atom above another structure of this formula, one from OQMD in space group P6_3/mmc."]}, "run_times": {"this_property": ["Our DFT code, r²SCAN single point with density of states (4 atoms, 10×10×10 k-mesh, 18×18×18 k-mesh for the density of states): 53 s on 4 vCPUs (Intel Xeon)."]}}